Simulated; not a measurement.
{"formula": "InGa3P4", "space_group": "P-43m", "property": "piezoelectric response", "method": {"name": "r²SCAN, from the Berry phases and stresses of strained cells, the Born charges and the vibrations at Γ, at 0 K", "program": "dft", "known_error": "In our tests of r²SCAN on three crystals like wurtzite, d₃₃ was 2 to 20% from the measured one, and a soft crystal's coefficients, or those whose electrons' and atoms' parts largely cancel, can be much further off."}, "notes": ["The coefficients are the independent ones of one domain, in Voigt's notation, with x along a and y in the plane of a and b. e is for a held strain, and d for a free crystal.", "The remaining notes are on the crystal's structure and ground state.", "The gap in r²SCAN is typically 20 to 30% too narrow, by our tests."], "caution": "Some of these results are doubtful; see the notes after them.", "structure": {"cell": {"a": 5.566}, "sites": [["In", "1a", 0, 0, 0], ["Ga", "3c", 0, 0.5, 0.5], ["P", "4e", 0.2602, 0.2602, 0.2602]], "relaxed_in": "r²SCAN", "starting_structure": "an ordered model of a disordered alloy, made by putting other elements into a structure from the Materials Project or the Crystallography Open Database and relaxing it with the learned potential PET-OMat"}, "values": {"largest_longitudinal_e_C_per_m2": 0.12, "largest_longitudinal_d_pC_per_N": 1.0, "largest_shear_d_pC_per_N": 1.7, "size_of_hydrostatic_d_pC_per_N": 0.0, "largest_longitudinal_g_mV_m_per_N": 9.4, "largest_thickness_coupling_k2_percent": 0.1, "largest_shear_thickness_coupling_k2_percent": 0.2, "largest_clamped_film_e31f_C_per_m2": 0.11, "largest_harvesting_figure_GPa": 0.1, "e_C_per_m2": {"e14": -0.11}, "d_pC_per_N": {"d14": -1.7}, "elastic_constants_GPa": {"C11": 128, "C12": 58.9, "C44": 63.2}}, "ground_state": {"method": "r²SCAN", "program": "dft", "energy_above_hull_meV_per_atom": 25, "magnetic_order": "none"}, "notes_on_the_results": {"notes": ["The longitudinal e is largest in size along [111], at −0.12 C/m². Of that, −0.90 comes from the electrons with the atoms held, and +0.78 from the atoms' shifts, to which the vibration at 340 cm⁻¹ (71% P and 24% Ga, by kinetic energy) gives +0.75.", "A plate's most nearly longitudinal thickness vibration has a coupling k² of up to 0.1%, with the plate's normal along [111]. Along it, the static permittivity with the cell held is 11.9, and the stiffness against stretching is 166 GPa. A shear thickness vibration's k² is up to 0.2%, with the normal along [110]. Its motion is along (x, y, z) = (0.00, 0.00, 1.00), with an e of 0.11 C/m² in size and a stiffness at zero field of 63.2 GPa. The static permittivity along that normal is 11.9.", "In a film that its substrate holds in the plane, the transverse coefficient e₃₁,f, which is the charge on its faces for a stretch in the plane, is up to 0.11 C/m² in size, with the film's normal along [001]. With that normal, e₃₁,f is −0.11 C/m² for a stretch along (x, y, z) = (0.71, 0.71, 0.00), against +0.11 for one across that. Of the −0.11, −0.78 comes from the electrons with the atoms held, and +0.67 from the atoms' shifts, to which the vibration at 340 cm⁻¹ (71% P and 24% Ga, by kinetic energy) gives +0.65. The harvesting figure e₃₁,f²/ε is up to 0.1 GPa, with the normal along [001], where the film's relative permittivity is 11.9.", "In size, the largest longitudinal d is 1.0 pC/N, along [111]. The largest voltage coefficient g of a plate with electrodes on its faces, which is d over the free crystal's permittivity, both along its normal, is 9.4 mV m/N, along [111]. The largest shear coefficient of any cut is 1.7 pC/N in size, with the field along [001], and the shear in the plane normal to the field. The crystal isn't polar, so an equal pressure on all sides gives no polarisation.", "The electrons' and the atoms' parts largely cancel, so e and the figures that follow from it are rough."]}, "run_times": {"this_property": ["r²SCAN DFPT Γ-point phonons, permittivity and Born charges with their ground state (8 atoms, 5×5×5 k-mesh, 7×7×7 k-mesh for the density and further k-points of its own for the field's response): 20 s on 16 vCPUs (AMD EPYC).", "r²SCAN single point with Berry-phase polarisation, 3 runs (8 atoms, 6×6×6 k-mesh): 15 to 29 s each on 4 vCPUs (AMD EPYC), summing to 71 s.", "Together these used 10 vCPU-minutes."]}}